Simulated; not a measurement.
{"formula": "Cs2TlWF6", "space_group": "Fm-3m", "property": "refractive index and optical absorption", "method": {"name": "r²SCAN+U by independent particles, moved to HSE06's gap, without excitons, local fields, phonons or spin–orbit coupling", "program": "dft", "known_error": "We have no test on magnets, and in our tests on 54 other crystals with direct gaps over 1.2 eV, it missed the refractive index measured below the gap by 3% on average."}, "notes": ["In a magnet one shift for all transitions is crude, and those within an ion's own shell, which colour many such crystals, are missing. With Tl, spin–orbit coupling could lower the edge by anything from almost nothing to about 1.2 eV, and no value from this spectrum is corrected for that. If p, d or f levels of Tl and W form a band edge, spin–orbit coupling mixes them, which can brighten a weak or forbidden transition, though not one that parity forbids.", "Spin–orbit coupling, which is left out, may change the gap and this spectrum.", "The onsets share the error of HSE06's gap. In our one test on a magnet of a 4d or 5d metal HSE06's gap was about 2 eV wider than the measured one, and in 44 magnetic insulators of 3d metals it missed by 0.7 eV on average.", "Coordinates of k are in the reciprocal axes of the conventional cell.", "The remaining notes are on the crystal's structure and ground state.", "The gap in r²SCAN+U may be too narrow, but a U on Mo or W can also open a gap in a crystal that is really a metal.", "The magnetic orders were compared without spin–orbit coupling, which is strong on W, and can change which is lowest.", "r²SCAN+U can choose the wrong magnetic order, or give one to a crystal that really has none."], "caution": "The crystal's structure or ground state is in some doubt; see the notes after the results.", "structure": {"cell": {"a": 9.439}, "sites": [["Cs", "8c", 0.25, 0.25, 0.25], ["Tl", "4a", 0, 0, 0], ["W", "4b", 0.5, 0.5, 0.5], ["F", "24e", 0.2801, 0, 0]], "relaxed_in": "r²SCAN+U (U = 3 eV on W)", "starting_structure": "a guess, made by putting other elements into a known structure and scaling its cell"}, "values": {"refractive_index_at_long_wavelengths": 1.69, "electronic_permittivity": 2.84, "refractive_index_at_589_nm": 1.72, "abbe_number": 25, "onset_of_direct_absorption_at_1_per_μm_eV": 3.08, "onset_above_band_gap_eV": 0.22, "onset_of_direct_absorption_at_10_per_μm_eV": 5.39, "direct_absorption_at_589_nm_per_μm": 0, "efficiency_of_an_ideal_solar_cell_0.5_μm_thick_by_direct_absorption_percent": 3.3}, "ground_state": {"method": "r²SCAN+U", "program": "dft", "energy_above_hull_meV_per_atom": 29, "magnetic_order": "ferromagnetic", "kind_of_order_is_decided_in_this_method": false}, "notes_on_the_results": {"notes": ["Every transition is moved down by 0.40 eV, which makes the least direct gap 2.92 eV, as in HSE06. The band gap in HSE06 is 2.86 eV, and without phonons nothing is absorbed between the two.", "The transition across r²SCAN+U's least direct gap, at a point near k = (0.48, 0, 0), is weak: its Kane energy 2|p|²/m is 0.16 eV, as a mean over polarisations. That is summed over the 2 transitions within about 0.03 eV of the lowest. The first transition at that point whose mean Kane energy is 1 eV or more lies 2.51 eV higher.", "Up to 10 eV, the mean ε₂, smoothed by 0.1 eV, has peaks of 0.21 at 3.7 eV, 3.6 at 6.0 eV, 1.7 at 7.7 eV and 2.8 at 9.3 eV.", "Sunlight (AM1.5G) offers 2.7 mA/cm² above the band gap of 2.86 eV, of which a film 500 nm thick on a mirror, with no reflection at its front, absorbs 1.4 by direct transitions. With only the radiative loss of a perfect absorber with that gap, a film's efficiency would be 3.3%.", "The remaining notes are on the crystal's structure and ground state.", "The magnetic order is undecided, since the lowest states are too close to rank with confidence.", "The gap depends on the order: in r²SCAN+U and on the same k-points, another state, with opposed spins and no net moment, has a gap that is 0.10 eV wider."]}, "run_times": {"this_property": ["HSE06 single point with band energies (10 atoms, 3×3×3 k-mesh, bands at 4 k-points, spin-polarised): 21 s on 16 vCPUs (Intel Xeon).", "PBEsol+U single point (10 atoms, 16 k-points, spin-polarised): 6 s on 4 vCPUs (Intel Xeon).", "HSE06 single point (10 atoms, 3×3×3 k-mesh, spin-polarised): 15 s on 16 vCPUs (Intel Xeon).", "r²SCAN+U single point with independent-particle optics (10 atoms, 6×6×6 k-mesh, 91 bands, k·p interpolation between the k-points, spin-polarised): 56 s on 4 vCPUs (Intel Xeon).", "r²SCAN+U single point with independent-particle optics (10 atoms, 6×6×6 k-mesh, 1 k-point for the optics, 24 empty bands, spin-polarised): 33 s on 4 vCPUs (Intel Xeon).", "Together these used 16 vCPU-minutes."]}}